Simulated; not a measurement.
{"formula": "MnRhTe4", "space_group": "P2/m", "property": "Bader charges", "method": {"name": "r²SCAN+rVV10, with Bader's analysis of the density", "program": "our DFT code", "known_error": "In our tests on over 100 crystals, our DFT code's and VASP's mean charges of an element differed by 0.01 e in the median, and by about 0.3 e at most, in perchlorates, where our DFT code's match a calculation with all the electrons."}, "notes": ["Sites are numbered by element in the order of the structure's list, and are given only where an element's atoms differ by 0.05 e or more.", "A Bader charge is not an oxidation state: in a salt it's usually smaller, and in an alloy it also counts how the atoms share the space.", "Our own script averages the atoms' charges, and gives any maximum of the density on a bond between two like atoms of a non-metal or metalloid to those atoms.", "Electrons between the atoms, as in an electride, count as an atom's unless the density has a maximum there.", "The values leave out spin–orbit coupling.", "The remaining notes are on the crystal's structure and ground state.", "r²SCAN+rVV10 can give a metal moments that are too large, or that the real one lacks, and can choose the wrong order."], "values": {"mean_charges_e": {"Mn": 0.82, "Rh": -0.18, "Te": -0.16}, "charges_of_unlike_sites_e": {"Te1": -0.07, "Te2": -0.25}, "mean_basin_volumes_Å3": {"Mn": 12.6, "Rh": 17.6, "Te": 30.2}}, "structure": {"cell": {"a": 5.564, "b": 3.953, "c": 6.868, "beta": 90.03}, "sites": [["Mn", "1a", 0, 0, 0], ["Rh", "1f", 0, 0.5, 0.5], ["Te", "2m", 0.2507, 0, 0.3402], ["Te", "2n", 0.2531, 0.5, 0.8263]], "relaxed_in": "r²SCAN+rVV10", "starting_structure": "a calculated one from the Alexandria database"}, "ground_state": {"method": "r²SCAN+rVV10", "program": "our DFT code", "energy_above_hull_meV_per_atom": 32, "magnetic_order": "antiferromagnetic"}, "run_times": {"this_property": ["Our DFT code, r²SCAN+rVV10 single point with Bader charges (12 atoms, 320 k-points, spin-polarised): 62 s on 16 vCPUs (AMD EPYC)."]}}